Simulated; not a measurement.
{"material": "amorphous Si₀.₇Hf₀.₃O₂ on GaAs", "family": "amorphous insulators on silicon, germanium and other cubic channels", "design": {"channel": "GaAs", "host": "Si", "guest": "Hf", "share": 0.3, "nitrogen": 0}, "what": "one cell of amorphous Si₀.₇Hf₀.₃O₂", "formula": "Hf11O74Si26", "method": "Quenched from the melt with the learned potential PET-MAD, which also gave the vibrations, and relaxed with its cell in r²SCAN (our DFT code). The gap with vibrations is from one snapshot, so its difference from the gap at rest is noisy. A gap is at Γ. It passes over one filled level for every 20 anions, and up to as many empty ones that are spread over fewer than ten atoms. The optical permittivity is from r²SCAN in VASP.", "check_against_measurements": {"summary": "This method failed its check, against internal photoemission from one group on 12 channels and photoemission from seven groups on silicon. Between channels, a change in the insulator's conduction edge over the channel's valence edge was 0.68 eV off (root mean square), where 0.5 was allowed and predicting no change gives 0.70. A change of insulator was 0.69 eV off for electrons, against 0.64, and 0.87 for holes, against 0.92. Without silica, both were about twice as far off as predicting no change. Against internal photoemission, the conduction edges of insulators other than silica lay 0.5 eV too low on silicon, on average, and 0.5 eV too high on germanium. Barriers for holes were 0.7 eV too high on average, and Al₂O₃'s and HfO₂'s on silicon 0.9 to 2.3 eV too high. Nine of the alloy channels weren't compared, SiGe among them. The channel's gap, which the barrier for electrons subtracts, is unchecked, as are the density, the permittivity and the bonds.", "properties": {}}, "caveats": ["By our own rule, a cell is partly crystallised if its cations' strongest Bragg peak is over half a perfect crystal's. Glassy ones have 0.15 to 0.4 of it, and some lie between.", "The hybrid's gaps of these glasses can miss those of real films by about 2 eV either way. Silica's is 9.9 eV against a measured 8.9 (Afanas'ev and Stesmans, 2000)."], "quench_ps": 13.8, "partly_crystallised": false, "density_g_cm3": 3.949, "optical_permittivity_zz": 2.563, "gap_ev": {"r2scan": 5.24, "hse06": 6.398, "dielectric_dependent_pbe0": 8.569, "dielectric_dependent_pbe0_with_vibrations": 8.369}, "cations": {"Hf": {"anions_around": 5.273, "median_bond_angstrom": 1.991}, "Si": {"anions_around": 4.038, "median_bond_angstrom": 1.62}}, "largest_force_left_ev_angstrom": 0.042, "structure_from_learned_potential": {"lattice_angstrom": [[12.01, 0.0, 0.0], [0.0, 12.01, 0.0], [0.0, 0.0, 12.01]], "sites_fractional": [["Hf", 0.8997, 0.3608, 0.9191], ["O", 0.6613, 0.8299, 0.284], ["O", 0.7048, 0.1964, 0.8475], ["Si", 0.9679, 0.5283, 0.2], ["Si", 0.0435, 0.2799, 0.2207], ["Si", 0.1268, 0.6977, 0.1233], ["Si", 0.0764, 0.0719, 0.1073], ["O", 0.456, 0.5191, 0.5919], ["O", 0.0443, 0.7531, 0.4598], ["O", 0.1142, 0.0134, 0.9933], ["O", 0.1094, 0.2022, 0.1277], ["O", 0.921, 0.3339, 0.7604], ["Si", 0.844, 0.8437, 0.8467], ["O", 0.8451, 0.8524, 0.7081], ["Si", 0.738, 0.6031, 0.8634], ["O", 0.7089, 0.5865, 0.7306], ["O", 0.4414, 0.5639, 0.0494], ["O", 0.122, 0.689, 0.6801], ["O", 0.779, 0.0082, 0.316], ["O", 0.8381, 0.5099, 0.1723], ["Si", 0.1634, 0.0038, 0.664], ["O", 0.9353, 0.8161, 0.2849], ["O", 0.341, 0.6276, 0.3642], ["O", 0.9676, 0.2782, 0.5554], ["O", 0.4212, 0.8743, 0.9145], ["O", 0.7451, 0.1173, 0.0887], ["Si", 0.8702, 0.3238, 0.6371], ["O", 0.2462, 0.6495, 0.0861], ["Hf", 0.3249, 0.8377, 0.7892], ["O", 0.0416, 0.4303, 0.9522], ["Si", 0.3715, 0.5005, 0.332], ["O", 0.3279, 0.0971, 0.3269], ["O", 0.5635, 0.26, 0.6889], ["O", 0.5224, 0.0539, 0.9779], ["Si", 0.4451, 0.2155, 0.6458], ["Si", 0.5745, 0.7893, 0.1907], ["O", 0.6934, 0.3745, 0.2703], ["Hf", 0.0009, 0.7709, 0.6137], ["Hf", 0.9316, 0.9777, 0.2826], ["O", 0.1217, 1.0, 0.2163], ["O", 0.7492, 0.9328, 0.8825], ["O", 0.499, 0.2596, 0.2478], ["O", 0.2577, 0.4449, 0.0087], ["Hf", 0.2275, 0.2145, 0.7336], ["O", 0.0364, 0.4117, 0.198], ["O", 0.186, 0.552, 0.8347], ["Si", 0.8568, 0.1928, 0.0981], ["Hf", 0.6904, 0.9037, 0.6514], ["O", 0.4797, 0.748, 0.4717], ["O", 0.1009, 0.2597, 0.3397], ["O", 0.1512, 0.0776, 0.778], ["Hf", 0.0607, 0.1769, 0.4716], ["Hf", 0.2829, 0.9649, 0.2559], ["O", 0.454, 0.7728, 0.2483], ["Si", 0.7394, 0.4198, 0.1531], ["O", 0.4433, 0.1358, 0.5415], ["O", 0.5036, 0.475, 0.3205], ["Si", 0.0888, 0.8878, 0.9475], ["O", 0.1325, 0.7333, 0.254], ["O", 0.6871, 0.6107, 0.5266], ["O", 0.3593, 0.9618, 0.1108], ["O", 0.1825, 0.8472, 0.8618], ["Si", 0.3939, 0.7512, 0.3683], ["Si", 0.6735, 0.9398, 0.3628], ["O", 0.6349, 0.4666, 0.084], ["O", 0.2411, 0.5072, 0.6266], ["O", 0.566, 0.2909, 0.4379], ["O", 0.28, 0.9363, 0.6664], ["O", 0.1936, 0.3324, 0.8341], ["Si", 0.5677, 0.3526, 0.3185], ["Si", 0.4605, 0.943, 0.024], ["O", 0.5767, 0.7939, 0.6854], ["O", 0.0274, 0.6079, 0.1083], ["O", 0.9666, 0.8763, 0.891], ["O", 0.8055, 0.4976, 0.9076], ["O", 0.7745, 0.2285, 0.6379], ["Si", 0.0208, 0.7231, 0.3325], ["O", 0.0946, 0.8075, 0.0546], ["Hf", 0.6799, 0.0697, 0.9494], ["Hf", 0.5453, 0.6588, 0.5894], ["O", 0.9268, 0.2057, 0.9828], ["Si", 0.5748, 0.5806, 0.0489], ["O", 0.5636, 0.0149, 0.3548], ["Si", 0.2211, 0.6063, 0.717], ["O", 0.9765, 0.5953, 0.3177], ["O", 0.1762, 0.122, 0.582], ["O", 0.3127, 0.4776, 0.2131], ["O", 0.9914, 0.0455, 0.4176], ["Si", 0.3468, 0.4468, 0.5673], ["O", 0.059, 0.9294, 0.6312], ["O", 0.8102, 0.718, 0.8798], ["Si", 0.1676, 0.4409, 0.9091], ["O", 0.7005, 0.903, 0.4914], ["O", 0.8882, 0.6497, 0.6144], ["O", 0.6145, 0.6731, 0.1382], ["O", 0.3509, 0.3203, 0.6248], ["O", 0.618, 0.6163, 0.9257], ["O", 0.7961, 0.3246, 0.0733], ["O", 0.9153, 0.2311, 0.219], ["Hf", 0.478, 0.1524, 0.3782], ["O", 0.8184, 0.4412, 0.5962], ["O", 0.9424, 0.0509, 0.1269], ["Si", 0.6739, 0.1872, 0.7156], ["O", 0.5612, 0.8777, 0.0895], ["O", 0.3775, 0.1609, 0.751], ["O", 0.6496, 0.0553, 0.6943], ["Si", 0.7821, 0.5696, 0.6137], ["O", 0.3227, 0.4261, 0.4354], ["O", 0.3337, 0.6829, 0.7319], ["Si", 0.3167, 0.5332, 0.0901], ["O", 0.3044, 0.8509, 0.3728]]}, "structure_after_r2scan": {"lattice_angstrom": [[11.457, 0.141, 0.359], [0.141, 11.675, -0.014], [0.359, -0.014, 12.202]], "sites_fractional": [["Hf", 0.886, 0.3409, 0.9011], ["O", 0.6556, 0.8261, 0.285], ["O", 0.7268, 0.2292, 0.8401], ["Si", 0.9572, 0.5354, 0.2007], ["Si", 0.0452, 0.2783, 0.2096], ["Si", 0.1194, 0.7068, 0.1164], ["Si", 0.0847, 0.0642, 0.0943], ["O", 0.4593, 0.5084, 0.5695], ["O", 0.0567, 0.7395, 0.4599], ["O", 0.1263, 0.0101, 0.9781], ["O", 0.1062, 0.2019, 0.1053], ["O", 0.9484, 0.3257, 0.7464], ["Si", 0.8504, 0.8453, 0.8407], ["O", 0.8345, 0.858, 0.7056], ["Si", 0.7337, 0.6035, 0.8626], ["O", 0.6964, 0.5886, 0.7355], ["O", 0.433, 0.5384, 0.0465], ["O", 0.1337, 0.6884, 0.6852], ["O", 0.7659, 0.0203, 0.3271], ["O", 0.8209, 0.5238, 0.1816], ["Si", 0.1791, 0.9968, 0.6572], ["O", 0.9309, 0.8347, 0.3105], ["O", 0.3211, 0.6337, 0.3681], ["O", 0.0077, 0.2834, 0.5392], ["O", 0.4325, 0.8913, 0.9189], ["O", 0.7305, 0.1198, 0.1069], ["Si", 0.8999, 0.3211, 0.6246], ["O", 0.2461, 0.6545, 0.0786], ["Hf", 0.3676, 0.8366, 0.7835], ["O", 0.0253, 0.4158, 0.9462], ["Si", 0.3493, 0.5025, 0.3323], ["O", 0.2899, 0.1038, 0.3603], ["O", 0.5769, 0.2692, 0.6835], ["O", 0.5432, 0.0685, 0.9782], ["Si", 0.4622, 0.2065, 0.6457], ["Si", 0.5614, 0.7955, 0.1964], ["O", 0.6872, 0.3636, 0.2705], ["Hf", 0.0115, 0.767, 0.6126], ["Hf", 0.9302, 0.999, 0.2885], ["O", 0.1292, 0.0001, 0.2055], ["O", 0.7666, 0.9402, 0.9016], ["O", 0.4848, 0.2497, 0.2569], ["O", 0.2334, 0.4362, 0.0234], ["Hf", 0.2291, 0.2101, 0.7334], ["O", 0.0224, 0.412, 0.1908], ["O", 0.1909, 0.5527, 0.8463], ["Si", 0.856, 0.1802, 0.1037], ["Hf", 0.6777, 0.9107, 0.6497], ["O", 0.4613, 0.7493, 0.4785], ["O", 0.119, 0.2651, 0.3146], ["O", 0.1507, 0.0681, 0.7721], ["Hf", 0.112, 0.1759, 0.4494], ["Hf", 0.2868, 0.966, 0.2652], ["O", 0.4302, 0.8055, 0.2619], ["Si", 0.7387, 0.4179, 0.1575], ["O", 0.4797, 0.1128, 0.5515], ["O", 0.4877, 0.4756, 0.3103], ["Si", 0.1024, 0.8817, 0.9301], ["O", 0.1287, 0.7454, 0.2438], ["O", 0.682, 0.6193, 0.538], ["O", 0.3667, 0.9889, 0.1186], ["O", 0.2121, 0.8299, 0.8592], ["Si", 0.3704, 0.7603, 0.3828], ["Si", 0.6587, 0.9395, 0.3636], ["O", 0.6346, 0.459, 0.0843], ["O", 0.2421, 0.4931, 0.6407], ["O", 0.5408, 0.2974, 0.4413], ["O", 0.3022, 0.9268, 0.6658], ["O", 0.2075, 0.3282, 0.8404], ["Si", 0.5531, 0.3492, 0.3186], ["Si", 0.4719, 0.9597, 0.0259], ["O", 0.5451, 0.8111, 0.6947], ["O", 0.0192, 0.6137, 0.1064], ["O", 0.9863, 0.8677, 0.8603], ["O", 0.797, 0.4868, 0.8954], ["O", 0.8017, 0.221, 0.6272], ["Si", 0.02, 0.7297, 0.3366], ["O", 0.081, 0.8125, 0.0437], ["Hf", 0.7088, 0.093, 0.95], ["Hf", 0.5228, 0.6597, 0.597], ["O", 0.895, 0.1754, 0.969], ["Si", 0.5655, 0.575, 0.056], ["O", 0.5357, 0.0071, 0.3473], ["Si", 0.2313, 0.6009, 0.7263], ["O", 0.9695, 0.6024, 0.3161], ["O", 0.2012, 0.1167, 0.5812], ["O", 0.2857, 0.4825, 0.2198], ["O", 0.0102, 0.0587, 0.4123], ["Si", 0.3451, 0.4348, 0.5611], ["O", 0.0719, 0.9264, 0.6197], ["O", 0.8152, 0.7155, 0.8724], ["Si", 0.1608, 0.4353, 0.9145], ["O", 0.678, 0.9065, 0.4924], ["O", 0.8898, 0.6499, 0.6204], ["O", 0.5804, 0.6659, 0.1538], ["O", 0.3562, 0.3033, 0.6112], ["O", 0.6145, 0.626, 0.9392], ["O", 0.815, 0.3248, 0.0813], ["O", 0.9166, 0.2144, 0.224], ["Hf", 0.4571, 0.1513, 0.3917], ["O", 0.8269, 0.4391, 0.5985], ["O", 0.9429, 0.0424, 0.1199], ["Si", 0.6941, 0.1993, 0.7146], ["O", 0.564, 0.8796, 0.0927], ["O", 0.3874, 0.1557, 0.7516], ["O", 0.6646, 0.0626, 0.7161], ["Si", 0.7794, 0.5701, 0.6186], ["O", 0.3023, 0.4225, 0.4362], ["O", 0.3589, 0.6682, 0.7246], ["Si", 0.3007, 0.5262, 0.0935], ["O", 0.2729, 0.861, 0.3952]]}, "run_times": ["r²SCAN and HSE06 on the channel's crystal in our DFT code (8 atoms): 46 s on 16 vCPUs (Intel Xeon).", "melt, quench and vibrations of the glass with PET-MAD, 6 runs (111 atoms): 2,100 to 2,562 s each on 4 vCPUs (AMD EPYC).", "r²SCAN relaxation of the glass in our DFT code, 6 runs (111 atoms): 136 to 384 s each on 16 vCPUs (AMD EPYC, Intel Xeon).", "levels of the glass in our DFT code, once with HSE06 and twice with dielectric-dependent PBE0, 6 runs (111 atoms): 381 to 595 s each on 16 vCPUs (AMD EPYC, Intel Xeon).", "melt and quench of the insulator on the channel with PET-MAD, 10 runs (241 atoms): 856 to 1,447 s each on 16 vCPUs (AMD EPYC, Intel Xeon).", "r²SCAN relaxation of the stack in our DFT code, 10 runs (241 atoms): 224 to 733 s each on 16 vCPUs (AMD EPYC, Intel Xeon)."]}